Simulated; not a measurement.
{"subject": "Diffusion of one Co adatom on Au(100)", "series": ["Adatoms on Au(100), in which the adatom changes", "Co adatoms on metals' fcc (100) faces, in which the substrate's metal changes"], "substrate": "The cell has Au₈₀ and one adatom, in 11.60 × 11.60 Å at 90°, and is 23.7 Å high. It was cut from the fcc crystal (a = 4.101 Å in r²SCAN+rVV10), with close-packed rows along x, and its lowest 32 atoms are held. The clean slab was relaxed in each semilocal method, also from one random shake, which found nothing lower by over 0.02 eV. No other reconstruction was tried, whatever the real face does.", "method": {"r²SCAN+rVV10": "Plane-wave PAW in the DFT code, with a cutoff of 510 eV (the middle of a smooth one), 3 × 3 k-points centred on Γ, Gaussian smearing of 0.15 eV extrapolated to zero, and a dipole correction. Spin is collinear, with a free moment. Each site and saddle is converged to 0.03 eV/Å on DFT's own forces, and each saddle's DFT curvature along its path is negative or nearly zero, unless a doubt says otherwise. Forces had an SCF tolerance of 1e-6 eV an atom, which is looser than the default. Each energy had the default, and the program's search for lower electronic states.", "PBEsol": "Converged in the same way at its own lattice constant (-0.4%), with a cutoff of 420 eV. Its points began at r²SCAN+rVV10's, and it had no search of its own for other sites or paths.", "RPBE": "Converged in the same way at its own lattice constant (+2.4%), with a cutoff of 420 eV. Its points began at r²SCAN+rVV10's, and it had no search of its own for other sites or paths.", "search": "The learned potential PET-OMat-S v1.0.0, corrected to this case's 18 r²SCAN+rVV10 points, proposed the structures. From 5 unlike places it found 1 site and traced 1 path between sites, and 2 exchanges with one surface atom, of which DFT followed the lowest if it came within about 0.6 eV of the hops. Every energy here is DFT's, but which sites a saddle joins, and the stability of each point in other directions, rest on that corrected potential.", "left_out": "The energies have no zero-point or thermal part, and no spin–orbit coupling. The cell is neutral, and the surface has no defects but those named."}, "known_errors": ["Against 87 measured barriers on flat faces, mostly of metals, r²SCAN+rVV10's median error is 26% (0.08 eV), more often too high than too low, which misses our mark of 20%. Between cases that share an adatom or a substrate and differ by over 0.1 eV, it has the right order in 169 of 186 pairs, with a mean error of 47% of the mean difference. The measurements have errors too, and those of different laboratories sometimes differ severalfold. On the 67 that all three have, the median errors are 25% in r²SCAN+rVV10, 26% in PBEsol and 19% in RPBE.", "Against 26 measured adsorption energies of metal atoms, nearly all on metals, r²SCAN+rVV10's median error is 26% (0.53 eV; always guessing the measured median gives 15%), and it binds too strongly in 21. That misses our mark of 10%.", "A harder search from other starts, begun on another potential, was made for 24 random cases of this sort. It changed none of 31 barriers by over 0.03 eV, and 2 more had a value in only one of the searches. Rearranged structures are only met by chance, and it met one over 0.1 eV below the usual search's lowest in 1 of those cases. In one its lowest site was 1.6 eV (20%) higher.", "In 15 random cases on flat metals, two more layers with a finer k-mesh and more vacuum changed barriers by a mean of 0.01 eV (2% of their mean size) and at most 0.03 eV, and adsorption energies by a mean of 0.04 eV (1% or less of their mean size) and at most 0.14 eV. In 1 case the larger cell gave no barrier. In one more the two cells' lowest sites were unlike structures, 2.8 eV apart.", "In 11 random cases on flat metals, a wider cell changed barriers by a mean of 0.01 eV (3% of their mean size) and at most 0.07 eV, and adsorption energies by a mean of 0.04 eV (1% of their mean size) and at most 0.11 eV. In one more the two cells' lowest sites were unlike structures, 1.1 eV apart."], "meanings": "An adsorption energy is from the clean slab and the free atom, and is negative where the atom binds. A barrier for hopping is the highest saddle on the lowest route that was found from the adatom's lowest site to a copy of it, less that site's energy. A structure counts as rearranged, and not as a site, if an atom of the slab has left its place, or if the adatom lies over 2 Å below where it would touch the slab from above (by covalent radii). In an exchange the adatom takes a surface atom's place, and that atom becomes the adatom. Its barrier also counts from the lowest site.", "energies_eV": {"barrier for hopping, in the easiest direction": {"r²SCAN+rVV10": 0.974, "PBEsol": 1.135, "RPBE": 0.899}, "barrier for exchange with a surface atom": {"r²SCAN+rVV10": 0.254, "PBEsol": 0.284, "RPBE": 0.13}, "adsorption energy": {"r²SCAN+rVV10": -3.75, "PBEsol": -4.021, "RPBE": -2.918}}, "agreement_between_methods": ["The barrier for hopping spans 0.236 eV among these 3 methods, or 24% of their mean size.", "The adsorption energy spans 1.103 eV among these 3 methods, or 31% of their mean size.", "Of the easiest hop and exchange, exchange is lower in r²SCAN+rVV10, PBEsol and RPBE.", "They agree on the sign of each energy that more than one of them gives."], "rates_per_second": {"about": "At 25, 100, 250 and 400 °C, for crossing one copy of that saddle from the site that its barrier counts from, by transition-state theory with no tunnelling or recrossing. Every method takes r²SCAN+rVV10's prefactors, which treat the adatom alone, on a held slab, as a quantum harmonic oscillator. The prefactors haven't been checked against measurements, and an error of 0.1 eV in a barrier changes a rate 49-fold at 25 °C and 5.6-fold at 400 °C.", "hopping, in the easiest direction": {"prefactor": "4.8e12, 4.8e12, 4.8e12, 4.8e12 (from vibrations of 4.4, 5.5 and 5.6 THz at the site, and 4.9 and 5.8 THz across the saddle)", "r²SCAN+rVV10": "1.7e-4, 3.4e-1, 2.0e3, 2.4e5", "PBEsol": "3.2e-7, 2.2e-3, 5.5e1, 1.5e4", "RPBE": "3.1e-3, 3.5e0, 1.0e4, 8.8e5", "fastest_over_slowest": "9.8e3, 1.5e3, 1.9e2, 58"}, "exchange with a surface atom": {"prefactor": "4.8e12, 4.8e12, 4.8e12, 4.8e12 (assumed to be that for hopping in the easiest direction, so these rates may be tenfold off or more)", "note": "The barrier is under 3 kT from 250 °C in RPBE. The motion is then no longer by separate hops, and the rate is only a scale.", "r²SCAN+rVV10": "2.5e8, 1.8e9, 1.7e10, 6.0e10", "PBEsol": "7.7e7, 7.0e8, 8.8e9, 3.6e10", "RPBE": "3.1e10, 8.4e10, 2.7e11, 5.1e11", "fastest_over_slowest": "4.0e2, 1.2e2, 30, 14"}}, "routes_in_r²SCAN+rVV10": {"barrier for hopping, in the easiest direction": "Routes of this height span the whole plane. On the corrected potential one of them has 1 move, of 2.9 Å, and advances by (2.9, 0.0) Å.", "barrier for exchange with a surface atom": "On the corrected potential the Au atom that is pushed out ends 3.9 Å from where the adatom was."}, "sites_and_saddles_in_r²SCAN+rVV10": {"lowest site": {"place": "a fourfold hollow", "nearest_neighbours_A": "2 Au at 2.51, 2 Au at 2.52", "height_over_the_clean_slab's_outermost_atom_A": 1.19, "most_displaced_atom_of_the_slab": "Au, by 0.20 Å", "adatom's_Bader_charge_e": 0.53, "adatom's_Hirshfeld_moment_muB": 2.11, "cell's_moment_muB": 2.11, "change_in_the_work_function_eV": -0.18, "atoms_around_the_adatom_A": "Co 0.00 0.00 0.00; Au -1.58 1.59 -1.14; Au -1.58 -1.59 -1.13; Au 1.58 -1.59 -1.14; Au 1.59 1.59 -1.13; Au 0.00 0.00 -3.07"}, "saddle of the hop": {"energy_over_the_lowest_site_eV": 0.974, "place": "a bridge", "nearest_neighbours_A": "2 Au at 2.45", "height_over_the_clean_slab's_outermost_atom_A": 1.83, "most_displaced_atom_of_the_slab": "Au, by 0.18 Å", "adatom's_Bader_charge_e": 0.47, "adatom's_Hirshfeld_moment_muB": 2.24, "cell's_moment_muB": 2.24, "change_in_the_work_function_eV": -0.46, "adatom's_rough_share_of_the_motion_along_the_path": 0.93, "atoms_around_the_adatom_A": "Co 0.00 0.00 0.00; Au 0.00 1.63 -1.83; Au 0.00 -1.63 -1.83; Au -2.88 1.44 -1.80; Au -2.88 -1.44 -1.80; Au 2.88 1.44 -1.80; Au 2.88 -1.44 -1.80; Au -1.43 0.00 -3.85; Au 1.43 0.00 -3.85"}, "saddle of the exchange": {"energy_over_the_lowest_site_eV": 0.254, "nearest_neighbours_A": "1 Au at 2.47, 1 Au at 2.48, 1 Au at 2.49, 1 Au at 2.61, 1 Au at 2.70", "height_over_the_clean_slab's_outermost_atom_A": 0.53, "most_displaced_atom_of_the_slab": "Au, by 1.41 Å, with its neighbours 1 Co at 2.47, 1 Au at 2.63, 1 Au at 2.64, 1 Au at 2.89, 1 Au at 2.94 Å", "adatom's_Bader_charge_e": 0.58, "adatom's_Hirshfeld_moment_muB": 2.1, "cell's_moment_muB": 2.09, "change_in_the_work_function_eV": -0.02, "adatom's_rough_share_of_the_motion_along_the_path": 0.52, "atoms_around_the_adatom_A": "Co 0.00 0.00 0.00; Au -1.73 -1.75 0.28; Au -1.14 2.16 -0.46; Au 2.16 -1.15 -0.48; Au 0.49 0.46 -2.53; Au 1.89 1.86 -0.51; Au -2.35 0.51 -2.45; Au 0.55 -2.39 -2.47; Au -2.30 -2.33 -2.49; Au -4.03 -0.71 -0.48; Au -0.67 -4.04 -0.49"}, "end of the exchange": {"nearest_neighbours_A": "1 Au at 2.54, 1 Au at 2.66, 2 Au at 2.73, 2 Au at 2.74, 1 Au at 2.80", "height_over_the_clean_slab's_outermost_atom_A": -0.17, "most_displaced_atom_of_the_slab": "Au, by 2.32 Å, with its neighbours 1 Co at 2.54, 2 Au at 2.68, 1 Au at 2.75 Å", "place": "in the place of the atom that it pushed out", "adatom's_Bader_charge_e": 0.62, "adatom's_Hirshfeld_moment_muB": 2.07, "cell's_moment_muB": 2.09, "change_in_the_work_function_eV": -0.08, "atoms_around_the_adatom_A": "Co 0.00 0.00 0.00; Au -1.41 -1.41 1.57; Au 1.32 1.32 -1.90; Au -0.10 2.73 0.15; Au 2.73 -0.10 0.15; Au 1.29 -1.56 -1.84; Au -1.56 1.29 -1.84; Au -1.55 -1.55 -1.75; Au -3.19 0.05 0.20; Au 0.05 -3.19 0.20; Au -0.13 -0.13 -3.92; Au 2.78 2.78 0.16; Au 2.85 -3.01 0.16; Au -3.01 2.85 0.16"}}, "clean_surface": {"work_function_eV": {"r²SCAN+rVV10": 5.12, "PBEsol": 5.16, "RPBE": 4.89}, "top_layer's_d_band_centre_from_the_Fermi_level_eV": {"r²SCAN+rVV10": {"Au": -3.55}}}, "free_atom": {"moment_muB": {"r²SCAN+rVV10": 3.0, "PBEsol": 3.0, "RPBE": 3.0}}, "run_times": ["r²SCAN+rVV10 relaxation of a bulk metal in the DFT code (1 atoms): 8 s on 8 vCPUs (AMD EPYC).", "r²SCAN+rVV10 relaxation of a clean slab (80 atoms): 464 s on 16 vCPUs (AMD EPYC).", "search for sites and paths on the learned potential PET-OMat-S v1.0.0 (81 atoms): 99 s on 8 vCPUs (Intel Xeon).", "r²SCAN+rVV10 single points that steer the search in the DFT code, 6 runs (81 atoms): 513 to 3,276 s each on 16 vCPUs (AMD EPYC, AMD EPYC 9755, Intel Xeon).", "search for sites and paths on the learned potential PET-OMat-S v1.0.0, corrected to the DFT points so far, 3 runs (81 atoms): 122 to 227 s each on 8 vCPUs (AMD EPYC).", "r²SCAN+rVV10 points that settle a minimum, and its search for lower states, in the DFT code, 2 runs (81 atoms): 1,662 to 5,184 s each on 16 vCPUs (Intel Xeon).", "r²SCAN+rVV10 points that settle a saddle, and its search for lower states, in the DFT code, 2 runs (81 atoms): 4,771 to 5,179 s each on 16 vCPUs (Intel Xeon).", "r²SCAN+rVV10 single point of a clean slab, with the search for lower states, in the DFT code (80 atoms): 1,229 s on 16 vCPUs (AMD EPYC 9755).", "r²SCAN+rVV10 states of a free atom in the DFT code (1 atoms): 152 s on 8 vCPUs (AMD EPYC).", "r²SCAN+rVV10 single points for the adatom's vibrations in the DFT code, 2 runs (81 atoms): 3,013 to 5,345 s each on 16 vCPUs (Intel Xeon).", "PBEsol relaxation of a bulk metal in the DFT code (1 atoms): 7 s on 8 vCPUs (AMD EPYC).", "PBEsol relaxation of a clean slab, 2 runs (80 atoms): 29 to 380 s each on 16 vCPUs (AMD EPYC, Intel Xeon).", "PBEsol single point of a clean slab, with the search for lower states, in the DFT code (80 atoms): 315 s on 16 vCPUs (Intel Xeon).", "PBEsol states of a free atom in the DFT code (1 atoms): 26 s on 8 vCPUs (AMD EPYC).", "PBEsol points that settle a minimum, and its search for lower states, in the DFT code (81 atoms): 788 s on 16 vCPUs (Intel Xeon).", "PBEsol points that settle a saddle, and its search for lower states, in the DFT code, 2 runs (81 atoms): 1,095 to 2,548 s each on 16 vCPUs (AMD EPYC, Intel Xeon).", "RPBE relaxation of a bulk metal in the DFT code (1 atoms): 7 s on 8 vCPUs (AMD EPYC).", "RPBE relaxation of a clean slab, 2 runs (80 atoms): 28 to 1,158 s each on 16 vCPUs (AMD EPYC, Intel Xeon).", "RPBE single point of a clean slab, with the search for lower states, in the DFT code (80 atoms): 595 s on 16 vCPUs (Intel Xeon).", "RPBE states of a free atom in the DFT code (1 atoms): 30 s on 8 vCPUs (AMD EPYC).", "RPBE points that settle a minimum, and its search for lower states, in the DFT code (81 atoms): 932 s on 16 vCPUs (Intel Xeon).", "RPBE points that settle a saddle, and its search for lower states, in the DFT code, 2 runs (81 atoms): 1,215 to 1,492 s each on 16 vCPUs (AMD EPYC, Intel Xeon)."]}